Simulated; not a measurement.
{"formula": "BaCa14Mg", "space_group": "Amm2", "property": "surface energy and work function", "of": {"face": "(0 0 1)", "terminations": ["4 Ca, with 4 Ca at 1.18 Å and BaCa2Mg at 3.43 Å beneath it as cut", "4 Ca, with BaCa2Mg at 1.15 Å beneath it as cut"]}, "method": {"name": "r²SCAN on a slab", "program": "dft", "known_error": "In our r²SCAN tests on four faces of Fe and Ni, work functions were 0.25 to 1.0 eV too low, and Fe's mean surface energy matched measurement; other magnets' are untested."}, "notes": ["The slab was started in the crystal's magnetic order, and no other was tried at the face.", "The surface stress is rough: in our test on one face of a metal, it went from 0.8 to 1.9 N/m with the mesh and the thickness.", "The cut breaks 19.8 Ca–Ca (3.90 to 3.99 Å), 2.0 Ba–Ca (3.97 Å) and 2.0 Ca–Mg (3.85 Å) bonds per nm², for the two new faces together.", "The slab's two sides differ, so its energy and stress are their means, and any pair of numbers is in the order of the terminations.", "The slab is bare and stoichiometric. A learned potential (PET-OMat) chose its cut and starting positions, from which r²SCAN relaxed it, with its middle held. A reconstruction may have been missed, and no other thickness was tried."], "caution": "The crystal's structure or ground state is in some doubt; see the notes after the results.", "values": {"mean_surface_energy_J_per_m2": 0.49, "work_function_eV": [2.87, 2.85], "mean_tensile_surface_stress_averaged_over_directions_N_per_m": 0.0, "outer_atoms_move_out_from_slab_middle_A": [{"Ca": -0.15}, {"Ca": -0.14}]}, "structure": {"cell": {"a": 12.859, "b": 7.838, "c": 13.645}, "sites": [["Ba", "2a", 0, 0, 0], ["Ca", "2b", 0.5, 0, 0.0047], ["Ca", "2b", 0.5, 0, 0.5032], ["Ca", "4c", 0.2393, 0, 0.3407], ["Ca", "4c", 0.2576, 0, 0.8363], ["Ca", "4d", 0, 0.2447, 0.7515], ["Ca", "4e", 0.5, 0.2471, 0.2532], ["Ca", "8f", 0.2484, 0.2458, 0.5879], ["Mg", "2a", 0, 0, 0.5064]], "relaxed_in": "r²SCAN", "starting_structure": "a calculated one from the Alexandria database", "slab": {"atoms": 32, "thickness_A": 13.6, "surface_cell": {"a": 7.84, "b": 12.86, "gamma": 90.0}}}, "ground_state": {"method": "r²SCAN", "program": "dft", "energy_above_hull_meV_per_atom": 26, "magnetic_order": "ferromagnetic"}, "notes_on_the_results": {"notes": ["Another cut of this face gives 0.45 J/m², as the mean of its two sides.", "The remaining notes are on the crystal's structure and ground state.", "DFT often gives a metal weak moments that the real one lacks, so this one's may not be real."]}, "run_times": {"this_property": ["The learned potential PET-OMat, first guess at the structure, which DFT may not use (16 atoms): 9 s on 4 vCPUs (Intel Xeon).", "The learned potential PET-OMat, screening and relaxations of candidate slabs, 3 runs (at most 96 atoms): from 33 s (1 face) to 4.3 min (12 faces) on 16 vCPUs, summing to 5.7 min.", "r²SCAN relaxation in a fixed cell, 7 runs (spin-polarised, cell with vacuum): from 1.8 min (16 atoms, 25 k-points, 4 steps) to 16 min (32 atoms, 15 k-points, 5 steps) on 16 vCPUs, summing to 46 min.", "r²SCAN single point, 9 runs (spin-polarised): from 1.8 min (16 atoms, 49 k-points, cell with vacuum) to 21 min (32 atoms, 35 k-points, cell with vacuum) on 16 vCPUs, summing to 56 min.", "Together these used 29 vCPU-hours.", "These runs were for 6 cuts of its faces together."]}}